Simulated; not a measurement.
{"formula": "Hf6FeGa2", "space_group": "P-62m", "property": "phonon-limited electrical resistivity", "method": {"name": "An attempt at harmonic phonons and their coupling to the electrons by linear response in r²SCAN, without spin–orbit coupling, and then at the Boltzmann equation, whose result our own script scales to the converged plasma energy", "program": "dft", "known_error": "In our tests it gave 0.35 to 1.6 times the measured resistivities of 37 compounds, and typically 0.85 times."}, "notes": ["Spin fluctuations are left out, and if they are strong here they would add to the resistivity.", "The remaining notes are on the crystal's structure and ground state.", "r²SCAN puts the magnetic metals Cr, Fe and Co too low in energy beside many of their compounds, so one that has been made can seem unstable, most of all where that element is among its competing phases.", "r²SCAN can give a metal moments that are too large, or that the real one lacks, and can choose the wrong order."], "caution": "Some of these results are doubtful; see the notes after them.", "values": {"resistivity_300K_microohm_cm": null}, "structure": {"cell": {"a": 7.726, "c": 3.338}, "sites": [["Hf", "3f", 0.3972, 0, 0], ["Hf", "3g", 0.749, 0, 0.5], ["Fe", "1a", 0, 0, 0], ["Ga", "2d", "1/3", "2/3", 0.5]], "relaxed_in": "r²SCAN", "starting_structure": "a calculated one from the Materials Project"}, "ground_state": {"method": "r²SCAN", "program": "dft", "energy_above_hull_meV_per_atom": 33, "magnetic_order": "antiferromagnetic"}, "notes_on_the_results": {"notes": ["No value is given. The ground state has moments, which a run in PBEsol didn't keep, and this calculation is of the crystal without them.", "The run's numbers follow all the same. They may be far off.", "The DFT code relaxed the crystal again in r²SCAN, where its volume is 0.5% smaller. Linear response gave its harmonic phonons and their coupling to the electrons, on a mesh that stands for a supercell 13 Å wide. The electrons' smearing of 0.4 eV, with which the phonons were calculated, can hide a weak charge-density wave. For the sums over the Fermi surface, the phonons and their coupling were interpolated onto a much denser mesh.", "By the Boltzmann equation, phonons give a perfect crystal 88.8 μΩ cm at 300 K, as the inverse of its mean conductivity. It is 155 in the plane of a and b, and 48.0 along c.", "Carriers, in r²SCAN: a plasma energy of 3.62 eV, 1.06 states per eV per atom at the Fermi level, and a root mean square speed of 0.30 × 10⁶ m/s. The plasma energy is a root mean square over directions. It is 2.50 in the plane of a and b, and 5.18 along c. The density of states is averaged over much less than 0.1 eV, and a mean over that range differs from it.", "Scattering: λ = 0.88, and λ_tr = 1.03 with each collision counted by how much it turns the current. Half of λ_tr comes from phonons under 10.2 meV. The lifetime, by Drude's formula, is 4.20 fs.", "In μΩ cm, the resistivity is 1207 λ_tr over the square of the plasma energy in eV, times 0.98 for how fully 300 K excites the phonons, and times 0.96 for the rest: the current favours the states that scatter least, and the bands change within kT of the Fermi level. With only the temperature and the phonons' excitation changed, as in Ziman's formula, it rises by 0.348% per K at 300 K, and falls to 17.6 μΩ cm at 77 K, where that formula errs high. Half of the resistivity at 77 K comes from phonons under 9.5 meV.", "The mean free path, weighted by the current, is 1.56 nm. That is so short that a real crystal's resistivity would begin to saturate, below this value. A square wire 8 nm wide along c, the best of three directions at right angles, would have 51.1 μΩ cm, if its walls scatter every electron diffusely. Wires in other directions may differ: in our two tests on cubic metals, they gave up to 7% more in NiAl, and about twice as much in ReO₃.", "By Drude's formula, the resistivity is scaled from the plasma energy on the Fermi surface's mesh to the converged one. The mean free path isn't scaled, and its change with the mesh isn't given. With an eighth of the points on the mesh for the Fermi surface, the resistivity comes out 1% lower, and the wire's differs by 2%. The full mesh's density of states is within 3% of the converged one. The phonons' own mesh wasn't refined.", "The remaining notes are on the crystal's structure and ground state.", "In its magnetic order, a distortion shifts atoms by up to 0.02 Å, which is averaged out in the structure that is given."]}, "run_times": {"this_property": ["r²SCAN single point, 2 runs (9 atoms): 11 s (63 k-points) and 38 s (735 k-points) on 4 vCPUs (AMD EPYC).", "r²SCAN relaxation (9 atoms, 275 k-points, 5 steps): 38 s on 4 vCPUs (AMD EPYC).", "r²SCAN DFPT electron–phonon coupling with its ground state, Boltzmann resistivity and Eliashberg equations (9 atoms, 432 k-points, 16-point q-mesh, 5,488-point fine k- and q-mesh): 15 min on 60 vCPUs (Intel Xeon).", "Together these used 15 vCPU-hours."]}}